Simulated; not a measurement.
{"formula": "Na2PtF6", "space_group": "P321", "property": "Pockels effect", "method": {"name": "r²SCAN perturbation theory for χ⁽²⁾, the Raman tensors, the Born charges and the vibrations at Γ, in a clamped cell at 0 K and at low optical frequency", "program": "The DFT code, with our own scripts for combining those by Veithen, Gonze and Ghosez's formula", "known_error": "In our tests on ten bulk crystals with gaps over 1.5 eV in r²SCAN, a main entry was typically 16% from the measured one and 0.6 to 1.3 times it, but three or four times off against films of AlN and GaN, and other entries were rougher."}, "notes": ["r is in Voigt's notation, with x along a and z along c. Symmetry gives the entries that aren't listed, and all change sign in the inverted crystal.", "Each largest value is over all polarisations of the light and directions of the field. The field's sense, which isn't given, is the one that makes r positive, and its parts' signs follow that.", "A field E changes the refractive index n by −n³rE/2.", "A direction in square brackets is a lattice vector's.", "The values leave out spin–orbit coupling.", "The remaining notes are on the crystal's structure and ground state.", "In our tests on compounds of Rh, Ir, Pd, Pt or Au with oxygen or a halogen, the gap in r²SCAN was typically 30 to 50% narrower than HSE06's, which may itself be too wide.", "With spin–orbit coupling a gap in r²SCAN is usually too narrow, so it needn't be nearer the real one than the gap without."], "values": {"largest_r_pm_per_V": 0.7, "largest_n3r_pm_per_V": 2.2, "largest_n3r_over_the_permittivity_along_the_field_pm_per_V": 0.5, "of_the_largest_r": {"light_polarised": "at θ = 48° from z and φ = −30° from x", "field": "along [110]", "electrons_part_pm_per_V": 0.0, "ions_part_pm_per_V": 0.7, "clamped_permittivity_along_the_field": 4.38, "vibrations_that_give_most": [{"frequency_cm-1": 202, "part_pm_per_V": 0.47, "kinetic_energy": "49% on Na and 49% on F"}, {"frequency_cm-1": 213, "part_pm_per_V": -0.24, "kinetic_energy": "64% on F and 30% on Na"}]}, "r_pm_per_V": {"r41": -0.64, "r11": 0.12}, "electrons_parts_pm_per_V": {"r41": 0.0, "r11": 0.0}, "ions_parts_pm_per_V": {"r41": -0.64, "r11": 0.11}, "refractive_indices_for_light_polarised": {"across c": 1.479, "along c": 1.451}}, "measured": ["Measured: refractive index 1.469 (single crystal, middle principal value).", "Measured: refractive index 1.448 (single crystal, least principal value)."], "structure": {"cell": {"a": 9.301, "c": 5.11}, "sites": [["Na", "3e", 0.3676, 0, 0], ["Na", "3f", 0.7014, 0, 0.5], ["Pt", "1a", 0, 0, 0], ["Pt", "2d", "1/3", "2/3", 0.4967], ["F", "6g", 0.095, 0.2016, 0.2086], ["F", "6g", 0.1348, 0.5849, 0.2821], ["F", "6g", 0.2208, 0.4671, 0.7107]], "relaxed_in": "r²SCAN", "starting_structure": "a calculated one from the Materials Project"}, "ground_state": {"method": "r²SCAN", "program": "dft", "energy_above_hull_meV_per_atom": 0, "magnetic_order": "none"}, "notes_on_the_results": {"notes": ["The electrons' response keeps r²SCAN's own gap, which is about 3.4 eV on its k-mesh, though a mesh can miss the band edges. The cell is clamped, as above its acoustic resonances, so the part that a piezoelectric strain adds is left out.", "An assumed error of 0.06 eV/Å² in the force constants could change the largest r by about 0.08 pm/V.", "The product n³r is largest for about the same light and field as r.", "The ratio of n³r to the clamped permittivity along the field is largest for about the same light and field as r."]}, "run_times": {"this_property": ["r²SCAN DFPT Raman tensors and χ⁽²⁾ with their ground state (27 atoms, 12 k-points, 16-point k-mesh for the density and further k-points of its own for the field's response): 76 s on 16 vCPUs (AMD EPYC).", "r²SCAN DFPT Γ-point phonons, permittivity and Born charges with their ground state (27 atoms, 36 k-points, further k-points of its own for the field's response): 2.9 min on 16 vCPUs (Intel Xeon).", "Together these used 66 vCPU-minutes."]}}